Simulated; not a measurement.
{"material": "monolayer MoSSe (Se side down) on Ag(111)", "family": "contacts to monolayer semiconductors", "design": {"channel": "Se-down-MoSSe", "contact": "Ag", "face": null}, "system": "monolayer MoSSe (Se side down) on Ag(111)", "channel": "MoSSe (Se side down)", "contact": "Ag", "contact_structure": "fcc", "contact_face": "(111)", "method": "One unstrained sheet on a slab of the contact, relaxed in r²SCAN+rVV10 by our DFT code, with 0.1 eV of Gaussian smearing, from a structure that the learned potential PET-MAD had chosen and relaxed. The free sheet's HSE06 band edges, with spin–orbit shifts from r²SCAN in VASP, are placed by the electrostatic potential at the sheet's innermost atoms. The values are the cells' weighted mean.", "check_against_measurements": {"summary": "Against published spectra of 18 monolayers on clean conductors (such as those of Bruix et al.), hole barriers were 0.20 eV off (root mean square, and 0.64 at worst), and the change from one channel to another 0.13 eV off, while three monolayer transistors' electron barriers (Xing et al. and Liu et al.) were 0.16 to 0.63 eV under the calculated ones. The change from one contact to another is much less sure: in those spectra it was 0.23 eV off, no better than predicting no change (0.20), and in devices, mostly of thicker flakes that were calculated as one sheet, it was 0.34 eV off against 0.42, a gain that rests on one laboratory's series, with only 5 of 14 large calculated changes measured at half their size or more. One more measured contact gave no result, as its relaxation didn't settle. A later comparison, with one spectrum each of MoSSe, WSSe, PtTe₂, phosphorene, arsenene and PbI₂ (such as that of Sakano et al.), was worse: their hole barriers were 0.38 eV off (0.73 for phosphorene), and a change of channel 0.41 eV, against 0.73 for predicting none. Beyond those, only the dichalcogenides of Mo and W, PtSe₂, InSe and GaSe were compared. The other properties, the metallic compounds and most of the other contacts weren't.", "properties": {"electron barrier": {"bar": "missed, with an error of 0.23 eV in a change of contact in spectra, against 0.20 for predicting no change, though it met the bar in devices and, over all the spectra, for a change of channel", "least_change_taken_as_resolved": "0.45 eV"}, "hole barrier": {"bar": "missed, with an error of 0.23 eV in a change of contact in spectra, against 0.20 for predicting no change, though it met the bar in devices and, over all the spectra, for a change of channel", "least_change_taken_as_resolved": "0.45 eV"}}, "failed": {"a barrier's change between two contacts, against spectra": "an error in a change of 0.23 eV, against a bar of 0.40 and 0.20 for predicting no change, though it beat that against devices"}}, "limits": "This is an ideal, clean and static contact to an undoped sheet, unlike a metal that is evaporated straight onto one. The free sheet's edges are moved rigidly, which leaves out the contact's screening of the gap and the mixing of their states. Barriers read from transistors can be far lower. Only pure Fe, Co and Ni have spin, and no charge density wave is looked for, though a contact's free top layer can relax into one. The sheet can shift one thin slab's work function by up to about 0.3 eV.", "notes": ["its edges are moved with the potential at its middle, so once carriers enter a band that lies on one side, the barriers can be off by about 0.3 eV"], "caution": "Some of these results are doubtful; see the notes after them.", "definitions": "The electron barrier is the sheet's conduction edge less the Fermi level, and the hole barrier the Fermi level less its valence edge. The spacing is between the two facing planes of atoms. The work of separation parts the two without letting either relax.", "free_sheet": {"structure": "Janus 2H", "lattice_A": [3.237, 3.237], "ionisation_energy_eV": 5.588, "electron_affinity_eV": 3.641}, "values": {"electron_barrier_eV": 0.604, "hole_barrier_eV": 1.344, "work_function_of_slab_underside_eV": 4.581, "vacuum_level_change_on_adding_sheet_eV": 0.394, "rigid_work_of_separation_J_per_m2": 0.681, "spacing_between_outer_planes_A": 2.799}, "cells": [{"contact_thickness": "4 planes", "contact_strains": [-0.0097, -0.0097], "area_A2": 63.51, "weight": 0.5, "values": {"electron_barrier_eV": 0.579, "hole_barrier_eV": 1.368, "work_function_of_slab_underside_eV": 4.615, "vacuum_level_change_on_adding_sheet_eV": 0.332, "rigid_work_of_separation_J_per_m2": 0.639, "spacing_between_outer_planes_A": 2.808}, "largest_force_eV_per_A": 0.006, "structure_from_learned_potential": {"cell_A": [[-1.618, 8.409, 0.0], [-6.473, -5.606, 0.0], [0.0, 0.0, 27.283]], "symbols": ["Mo", "S", "Se", "Mo", "S", "Se", "Mo", "S", "Se", "Mo", "S", "Se", "Mo", "S", "Se", "Mo", "S", "Se", "Mo", "S", "Se", "Ag", "Ag", "Ag", "Ag", "Ag", "Ag", "Ag", "Ag", "Ag", "Ag", "Ag", "Ag", "Ag", "Ag", "Ag", "Ag", "Ag", "Ag", "Ag", "Ag", "Ag", "Ag", "Ag", "Ag", "Ag", "Ag", "Ag", "Ag", "Ag", "Ag", "Ag", "Ag", "Ag", "Ag", "Ag", "Ag"], "positions_A": [[-5.034, -2.547, 18.743], [-5.029, -0.676, 20.283], [-5.024, -0.68, 17.063], [-6.646, 0.26, 18.741], [-6.652, 2.128, 20.279], [-6.641, 2.122, 17.05], [-3.406, 0.257, 18.74], [-3.411, 2.126, 20.28], [-3.405, 2.129, 17.053], [-5.031, 3.058, 18.741], [-5.033, 4.927, 20.281], [-5.041, 4.922, 17.056], [-0.176, 0.258, 18.735], [-0.18, 2.124, 20.28], [-0.179, 2.135, 17.057], [-1.795, 3.067, 18.74], [-1.796, 4.934, 20.28], [-1.793, 4.938, 17.054], [-3.416, 5.864, 18.738], [-3.41, 7.731, 20.278], [-3.412, 7.73, 17.049], [-1.095, 5.58, 14.174], [-3.235, 3.727, 14.165], [-0.52, 2.781, 14.178], [-5.413, 1.868, 14.171], [-2.705, 0.946, 14.163], [0.012, -0.005, 14.157], [-4.864, -0.926, 14.182], [-3.774, 6.562, 14.168], [-5.906, 4.684, 14.178], [-7.013, 1.557, 11.797], [-2.697, 5.295, 11.797], [-6.473, -1.246, 11.797], [-4.855, 3.426, 11.797], [-2.158, 2.492, 11.797], [-5.934, -4.049, 11.797], [-4.316, 0.623, 11.797], [-1.618, -0.311, 11.797], [-3.776, -2.18, 11.797], [-6.473, 3.114, 9.407], [-2.158, 6.852, 9.407], [-5.934, 0.311, 9.407], [-4.316, 4.983, 9.407], [-1.618, 4.049, 9.407], [-5.394, -2.492, 9.407], [-3.776, 2.18, 9.407], [-1.079, 1.246, 9.407], [-3.237, -0.623, 9.407], [-4.316, -3.737, 7.0], [0.0, 0.0, 7.0], [-5.394, 1.869, 7.0], [-2.158, -1.869, 7.0], [-1.079, 5.606, 7.0], [-4.855, -0.934, 7.0], [-3.237, 3.737, 7.0], [-0.539, 2.803, 7.0], [-2.697, 0.934, 7.0]]}, "structure_after_dft": {"cell_A": [[-1.618, 8.409, 0.0], [-6.473, -5.606, 0.0], [0.0, 0.0, 27.283]], "symbols": ["Mo", "S", "Se", "Mo", "S", "Se", "Mo", "S", "Se", "Mo", "S", "Se", "Mo", "S", "Se", "Mo", "S", "Se", "Mo", "S", "Se", "Ag", "Ag", "Ag", "Ag", "Ag", "Ag", "Ag", "Ag", "Ag", "Ag", "Ag", "Ag", "Ag", "Ag", "Ag", "Ag", "Ag", "Ag", "Ag", "Ag", "Ag", "Ag", "Ag", "Ag", "Ag", "Ag", "Ag", "Ag", "Ag", "Ag", "Ag", "Ag", "Ag", "Ag", "Ag", "Ag"], "positions_A": [[-5.03, -2.544, 18.672], [-5.026, -0.673, 20.192], [-5.024, -0.678, 16.974], [-6.643, 0.263, 18.668], [-6.649, 2.133, 20.188], [-6.636, 2.127, 16.962], [-3.407, 0.259, 18.668], [-3.409, 2.128, 20.191], [-3.406, 2.131, 16.963], [-5.027, 3.062, 18.669], [-5.026, 4.931, 20.191], [-5.038, 4.926, 16.967], [-0.174, 0.261, 18.66], [-0.176, 2.126, 20.189], [-0.177, 2.142, 16.968], [-1.792, 3.067, 18.67], [-1.79, 4.936, 20.189], [-1.788, 4.937, 16.965], [-3.41, 5.865, 18.665], [-3.406, 7.734, 20.186], [-3.414, 7.73, 16.961], [-1.102, 5.585, 14.16], [-3.239, 3.734, 14.152], [-0.52, 2.786, 14.167], [-5.407, 1.862, 14.157], [-2.696, 0.952, 14.153], [0.011, -0.009, 14.141], [-4.863, -0.923, 14.172], [-3.782, 6.565, 14.152], [-5.911, 4.676, 14.164], [-7.013, 1.557, 11.817], [-2.697, 5.295, 11.817], [-6.473, -1.246, 11.817], [-4.855, 3.426, 11.817], [-2.158, 2.492, 11.817], [-5.934, -4.049, 11.817], [-4.316, 0.623, 11.817], [-1.618, -0.311, 11.817], [-3.776, -2.18, 11.817], [-6.473, 3.114, 9.48], [-2.158, 6.852, 9.48], [-5.934, 0.311, 9.48], [-4.316, 4.983, 9.48], [-1.618, 4.049, 9.48], [-5.394, -2.492, 9.48], [-3.776, 2.18, 9.48], [-1.079, 1.246, 9.48], [-3.237, -0.623, 9.48], [-4.316, -3.737, 7.12], [0.0, 0.0, 7.12], [-5.394, 1.869, 7.12], [-2.158, -1.869, 7.12], [-1.079, 5.606, 7.12], [-4.855, -0.934, 7.12], [-3.237, 3.737, 7.12], [-0.539, 2.803, 7.12], [-2.697, 0.934, 7.12]]}}, {"contact_thickness": "5 planes", "contact_strains": [-0.0097, -0.0097], "area_A2": 63.51, "weight": 0.5, "values": {"electron_barrier_eV": 0.628, "hole_barrier_eV": 1.319, "work_function_of_slab_underside_eV": 4.546, "vacuum_level_change_on_adding_sheet_eV": 0.455, "rigid_work_of_separation_J_per_m2": 0.724, "spacing_between_outer_planes_A": 2.789}, "largest_force_eV_per_A": 0.016, "structure_from_learned_potential": {"cell_A": [[-1.618, 8.409, 0.0], [-6.473, -5.606, 0.0], [0.0, 0.0, 29.698]], "symbols": ["Mo", "S", "Se", "Mo", "S", "Se", "Mo", "S", "Se", "Mo", "S", "Se", "Mo", "S", "Se", "Mo", "S", "Se", "Mo", "S", "Se", "Ag", "Ag", "Ag", "Ag", "Ag", "Ag", "Ag", "Ag", "Ag", "Ag", "Ag", "Ag", "Ag", "Ag", "Ag", "Ag", "Ag", "Ag", "Ag", "Ag", "Ag", "Ag", "Ag", "Ag", "Ag", "Ag", "Ag", "Ag", "Ag", "Ag", "Ag", "Ag", "Ag", "Ag", "Ag", "Ag", "Ag", "Ag", "Ag", "Ag", "Ag", "Ag", "Ag", "Ag", "Ag"], "positions_A": [[-5.035, -2.542, 21.157], [-5.031, -0.671, 22.698], [-5.025, -0.674, 19.478], [-6.647, 0.265, 21.156], [-6.653, 2.133, 22.695], [-6.642, 2.128, 19.466], [-3.409, 0.262, 21.156], [-3.413, 2.131, 22.695], [-3.407, 2.134, 19.469], [-5.032, 3.063, 21.156], [-5.034, 4.933, 22.696], [-5.041, 4.927, 19.472], [-0.177, 0.263, 21.151], [-0.181, 2.13, 22.696], [-0.18, 2.14, 19.472], [-1.796, 3.072, 21.155], [-1.797, 4.939, 22.695], [-1.794, 4.943, 19.47], [-3.417, 5.869, 21.153], [-3.412, 7.736, 22.694], [-3.413, 7.736, 19.465], [-1.095, 5.582, 16.588], [-3.235, 3.728, 16.58], [-0.522, 2.782, 16.592], [-5.413, 1.868, 16.585], [-2.705, 0.945, 16.577], [0.012, -0.004, 16.571], [-4.863, -0.927, 16.596], [-3.774, 6.561, 16.582], [-5.908, 4.684, 16.592], [-7.013, 1.557, 14.205], [-2.697, 5.295, 14.205], [-6.473, -1.246, 14.205], [-4.855, 3.426, 14.205], [-2.158, 2.492, 14.205], [-5.934, -4.049, 14.205], [-4.316, 0.623, 14.205], [-1.618, -0.311, 14.205], [-3.776, -2.18, 14.205], [-6.473, 3.114, 11.81], [-2.158, 6.852, 11.81], [-5.934, 0.311, 11.81], [-4.316, 4.983, 11.81], [-1.618, 4.049, 11.81], [-5.394, -2.492, 11.81], [-3.776, 2.18, 11.81], [-1.079, 1.246, 11.81], [-3.237, -0.623, 11.81], [-4.316, -3.737, 9.409], [0.0, 0.0, 9.409], [-5.394, 1.869, 9.409], [-2.158, -1.869, 9.409], [-1.079, 5.606, 9.409], [-4.855, -0.934, 9.409], [-3.237, 3.737, 9.409], [-0.539, 2.803, 9.409], [-2.697, 0.934, 9.409], [-3.776, -2.18, 7.0], [-5.934, -4.049, 7.0], [-4.855, 3.426, 7.0], [-1.618, -0.311, 7.0], [-7.013, 1.557, 7.0], [-4.316, 0.623, 7.0], [-2.697, 5.295, 7.0], [-6.473, -1.246, 7.0], [-2.158, 2.492, 7.0]]}, "structure_after_dft": {"cell_A": [[-1.618, 8.409, 0.0], [-6.473, -5.606, 0.0], [0.0, 0.0, 29.698]], "symbols": ["Mo", "S", "Se", "Mo", "S", "Se", "Mo", "S", "Se", "Mo", "S", "Se", "Mo", "S", "Se", "Mo", "S", "Se", "Mo", "S", "Se", "Ag", "Ag", "Ag", "Ag", "Ag", "Ag", "Ag", "Ag", "Ag", "Ag", "Ag", "Ag", "Ag", "Ag", "Ag", "Ag", "Ag", "Ag", "Ag", "Ag", "Ag", "Ag", "Ag", "Ag", "Ag", "Ag", "Ag", "Ag", "Ag", "Ag", "Ag", "Ag", "Ag", "Ag", "Ag", "Ag", "Ag", "Ag", "Ag", "Ag", "Ag", "Ag", "Ag", "Ag", "Ag"], "positions_A": [[-5.03, -2.538, 21.07], [-5.027, -0.667, 22.59], [-5.025, -0.672, 19.373], [-6.645, 0.268, 21.066], [-6.649, 2.138, 22.586], [-6.638, 2.133, 19.358], [-3.408, 0.266, 21.066], [-3.41, 2.134, 22.588], [-3.407, 2.137, 19.359], [-5.028, 3.068, 21.066], [-5.027, 4.937, 22.589], [-5.038, 4.932, 19.364], [-0.174, 0.267, 21.059], [-0.177, 2.132, 22.587], [-0.178, 2.146, 19.366], [-1.793, 3.072, 21.067], [-1.792, 4.941, 22.587], [-1.79, 4.942, 19.362], [-3.411, 5.871, 21.063], [-3.407, 7.74, 22.584], [-3.414, 7.737, 19.357], [-1.102, 5.585, 16.576], [-3.239, 3.734, 16.569], [-0.519, 2.786, 16.583], [-5.407, 1.862, 16.574], [-2.695, 0.952, 16.57], [0.011, -0.009, 16.556], [-4.863, -0.923, 16.586], [-3.783, 6.565, 16.568], [-5.912, 4.676, 16.58], [-7.013, 1.557, 14.207], [-2.697, 5.295, 14.207], [-6.473, -1.246, 14.207], [-4.855, 3.426, 14.207], [-2.158, 2.492, 14.207], [-5.934, -4.049, 14.207], [-4.316, 0.623, 14.207], [-1.618, -0.311, 14.207], [-3.776, -2.18, 14.207], [-6.473, 3.114, 11.857], [-2.158, 6.852, 11.857], [-5.934, 0.311, 11.857], [-4.316, 4.983, 11.857], [-1.618, 4.049, 11.857], [-5.394, -2.492, 11.857], [-3.776, 2.18, 11.857], [-1.079, 1.246, 11.857], [-3.237, -0.623, 11.857], [-4.316, -3.737, 9.501], [0.0, 0.0, 9.501], [-5.394, 1.869, 9.501], [-2.158, -1.869, 9.501], [-1.079, 5.606, 9.501], [-4.855, -0.934, 9.501], [-3.237, 3.737, 9.501], [-0.539, 2.803, 9.501], [-2.697, 0.934, 9.501], [-3.776, -2.18, 7.117], [-5.934, -4.049, 7.117], [-4.855, 3.426, 7.117], [-1.618, -0.311, 7.117], [-7.013, 1.557, 7.117], [-4.316, 0.623, 7.117], [-2.697, 5.295, 7.117], [-6.473, -1.246, 7.117], [-2.158, 2.492, 7.117]]}}], "notes_on_the_results": {"notes": ["the sheet is polar, so its ionisation energy and affinity are those of the side that faces the contact; on the free sheet's far side the vacuum level differs from that side's by +0.74 eV, in r²SCAN", "some of the sheet's atoms lie about a bond's length from the contact's, so mixed states may lie in its gap"]}, "run_times": ["starting structure from the learned potential PET-MAD, 2 runs (57 to 66 atoms): 31 to 34 s each on 16 vCPUs (AMD EPYC).", "r²SCAN+rVV10 relaxation in our DFT code, 2 runs (57 to 66 atoms): 264 to 1,320 s each on 16 vCPUs (AMD EPYC, Intel Xeon).", "r²SCAN+rVV10 single point in our DFT code, 2 runs (57 to 66 atoms): 178 to 553 s each on 16 vCPUs (AMD EPYC, Intel Xeon).", "r²SCAN+rVV10 single points on the whole and its two parts in our DFT code, 2 runs (57 to 66 atoms): 110 to 205 s each on 16 vCPUs (AMD EPYC)."]}